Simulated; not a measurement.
{"formula": "HgIn4P4S", "space_group": "R3m", "property": "point defect", "of": {"defect": "Li on Hg's site"}, "method": {"name": "r²SCAN+rVV10 supercell at one k-point, searched from several starting structures in PBEsol, corrected for its size, and set against HSE06's band edges", "program": "VASP 6.6.1, with our DFT code for the band edges and the permittivity, and pydefect 0.10.1 for the correction", "known_error": "Twenty-four acceptors' levels were 0.26 eV from measured ones on average, and mostly too deep; formation energies were 0.5 eV off for Schottky and Frenkel pairs, nearly all in halides, and a like calculation of neutral oxygen vacancies was 0.8 eV off."}, "notes": ["Charges from +1 to −1 were calculated, in a supercell of 70 atoms whose images lie 11.0 Å apart. There, at one mean-value k-point, away from Γ, VASP relaxed eight defect structures with PBEsol, and then, with r²SCAN+rVV10, the best at each charge that the defect held. A relaxation stops, often at its first step in the second functional, once it is predicted to gain under 4 meV more in the first or 8 meV in the second, and that gain is counted. One that runs out of steps may have up to 50 meV left. The size correction (after Kumagai and Oba) uses a static permittivity of 13.1 to 15.1 by axis.", "Only the nearest neighbours are listed, so longer bonds may be left out.", "The remaining notes are on the crystal's structure and ground state.", "Without spin–orbit coupling, a narrow gap in r²SCAN+rVV10 of a compound of Sb, Te, Hg or Tl can be too wide as well as too narrow."], "caution": "Some of these results are doubtful; see the notes after them.", "structure": {"cell": {"a": 4.158, "c": 51.099}, "sites": [["Hg", "3a", 0, 0, 0], ["In", "3a", 0, 0, 0.1974], ["In", "3a", 0, 0, 0.3976], ["In", "3a", 0, 0, 0.5969], ["In", "3a", 0, 0, 0.7975], ["P", "3a", 0, 0, 0.0481], ["P", "3a", 0, 0, 0.2474], ["P", "3a", 0, 0, 0.4477], ["P", "3a", 0, 0, 0.8475], ["S", "3a", 0, 0, 0.6455]], "relaxed_in": "r²SCAN+rVV10", "starting_structure": "a calculated one, made by putting other elements into a structure from the Materials Project or the Crystallography Open Database and relaxing it with the learned potential PET-OMat"}, "values": {"host_band_gap_eV": 1.17, "stable_charges": [0, -1], "transition_levels": [{"charges": "0/-1", "above_valence_band_eV": 0.04, "below_conduction_band_eV": 1.13, "kind": "shallow acceptor"}], "formation_energy_with_fermi_level_at_valence_band_top_eV": {"0": 1.61, "-1": 1.64}, "formation_energy_with_fermi_level_in_mid_gap_eV": 1.06, "growth_for_these_energies": {"favours_the_defect": "most", "chemical_potentials_from_elements_at_0_K_eV": {"Li": -2.4, "Hg": 0.0}, "in_equilibrium_with": ["the phases into which the crystal would decompose, in its place", "elemental Hg", "elemental P", "solid InP from the Materials Project", "solid In₂S₃ from the Materials Project", "solid LiIn₅S₈ from OQMD"]}}, "ground_state": {"method": "r²SCAN+rVV10", "program": "our DFT code", "energy_above_hull_meV_per_atom": 26, "magnetic_order": "none"}, "notes_on_the_results": {"notes": ["Aligned by the mean electrostatic potential, HSE06's valence-band top lies 0.24 eV below r²SCAN+rVV10's, and its conduction-band bottom 0.16 eV above r²SCAN+rVV10's, whose gap is 0.77 eV with the supercell's settings. These values leave out spin–orbit coupling, which narrows the ground state's gap by 0.04 eV. Unless it is said below, a deep level stays put while those edges move, so its depth changes by that edge's shift.", "The level (0/−1) is shallow: no deeper state of its hole was found by a search that began in PBEsol, and a hydrogen-like model with a calculated band mass of 0.54 free-electron masses binds it by roughly 0.035 eV.", "At a charge of −1, it has 3 S at 2.45 Å and 1 P at 2.49 Å, where Hg had 1 P at 2.46 Å and 3 S at 2.63 Å, and lies 0.3 Å off the site.", "These energies put the crystal 26 meV per atom above its competing phases of other formulas, which is within the functional's error, so it is taken as level with them, which narrows the chemical potentials' range or fixes them.", "With the Fermi level at the valence-band top, the formation energy is 1.91 eV at a charge of +1. By these runs that charge is never stable, and in a larger cell the defect may not keep it."]}, "run_times": {"this_property": ["Our DFT code, r²SCAN single point, 2 runs (10 atoms): 12 s (49 k-points) and 19 s (196 k-points) on 4 vCPUs (AMD EPYC).", "Our DFT code, r²SCAN single point with band energies, 2 runs (10 atoms, 121 k-points): 11 s (bands at 3 k-points) and 28 s (bands at 72 k-points) on 4 vCPUs (AMD EPYC).", "Our DFT code, HSE06 single point with band energies (10 atoms, 100 k-points, bands at 1 k-point): 29 min on 16 vCPUs (AMD EPYC).", "Our DFT code, r²SCAN single point with band energies (10 atoms, 100 k-points, bands at 4 k-points): 9 s on 4 vCPUs (AMD EPYC).", "Our DFT code, r²SCAN DFPT Γ-point phonons, permittivity and Born charges with their ground state (10 atoms, 121 k-points, 800-point k-mesh for the density and further k-points of its own for the field's response): 1.8 min on 16 vCPUs (AMD EPYC).", "pydefect, finite-size charge corrections, 10 runs: 2 to 4 s each on 4 vCPUs (Intel Xeon), summing to 32 s.", "Its runs, timed or not, include those on the perfect crystal, and any on an element, but not those behind its hull of competing phases."]}}